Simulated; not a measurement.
{"formula": "LaNbSn3", "space_group": "P6_3/mmc", "property": "orbital make-up of the electronic states", "method": {"name": "r²SCAN, with Löwdin's projections of the states", "program": "our DFT code", "known_error": "In our tests on 61 crystals, our DFT code and VASP agreed within 0.05 eV on a centre and 1 point on a share nine times in ten, but another choice of orbitals often changes a share by 10 to 60% of itself, and typically moves a centre by 0.1 eV, or by 0.3 for an early metal's d and 0.7 for a metal's p."}, "notes": ["Our DFT code projects the states on free atoms' orbitals, made orthogonal by Löwdin's method, and our own script averages over energy, so counts and shares are approximate.", "A shell's centre is the mean energy of the middle 80% of its filled states, over all its element's atoms, and its marks are the means around their 10% and 90% points. Its count includes its share of the bonds, so a formally empty shell has one too.", "Energies are from the Fermi level, and states are counted down to −12 eV, or −17 for La 5d, Nb 4d, Sn 5s and Sn 5p. A shell may have gaps between its marks, so its centre is a mean and needn't be a level. Weight in a distant band can pull a mark far out, and the centre too.", "Densities of states are of both spins, and are converged to about 5%, except beside narrow peaks and in dips. Those at the Fermi level are averaged over about 0.1 eV, so beside a steep edge they take in its tail.", "The rest of the states lies in shells that aren't named, such as most elements' outer s, or in no orbital, as between the atoms. Most metals' empty p shells aren't projected on, so their neighbours' counts and shares take in part of that weight.", "The d shell of La is wide enough to take in part of the neighbours' states, so its weight in the filled states and at the Fermi level can be too high.", "The f shell of La is empty in the free atom, so its count is mixed in from other states, and its weight in the filled states and at the Fermi level depends much on the projection.", "These states are calculated without spin–orbit coupling, which would split Sn 5p."], "values": {"filled_shells": {"La 5d": {"electrons_per_atom": 2.1, "centre_eV": -2.84, "lower_mark_eV": -7.6, "upper_mark_eV": -0.8}, "La 4f": {"electrons_per_atom": 0.2, "centre_eV": -1.31, "lower_mark_eV": -4.3, "upper_mark_eV": -0.2}, "Nb 4d": {"electrons_per_atom": 4.5, "centre_eV": -2.19, "lower_mark_eV": -5.3, "upper_mark_eV": -0.5}, "Sn 5s": {"electrons_per_atom": 1.3, "centre_eV": -7.83, "lower_mark_eV": -9.9, "upper_mark_eV": -4.8}, "Sn 5p": {"electrons_per_atom": 2.6, "centre_eV": -2.91, "lower_mark_eV": -6.5, "upper_mark_eV": -1.1}}, "states_at_the_fermi_level_per_eV_per_atom": 0.33, "mean_states_per_eV_per_atom_in_ranges_from_the_fermi_level": {"−1.5 to 0 eV": 0.49, "−0.3 to 0 eV": 0.46, "0 to 0.3 eV": 0.36, "0 to 1.5 eV": 1.01}, "shares_at_the_fermi_level_percent": {"Nb 4d": 47, "Sn 5p": 25, "La 5d": 15, "La 4f": 6, "Sn 5s": 2, "the rest": 4}, "states_at_the_fermi_level_per_eV_per_atom_of_its_element": {"La 5d": 0.25, "La 4f": 0.1, "Nb 4d": 0.79, "Sn 5s": 0.013, "Sn 5p": 0.14}}, "structure": {"cell": {"a": 7.021, "c": 6.086}, "sites": [["La", "2c", "1/3", "2/3", 0.25], ["Nb", "2a", 0, 0, 0], ["Sn", "6h", 0.8054, 0.6108, 0.25]], "relaxed_in": "r²SCAN", "starting_structure": "a calculated one from the Alexandria database"}, "ground_state": {"method": "r²SCAN", "program": "our DFT code", "energy_above_hull_meV_per_atom": 62, "magnetic_order": "none"}, "notes_on_the_results": {"notes": ["Within 1.5 eV of the Fermi level the density of states, per eV and atom and averaged over about 0.1 eV, is highest (3.82) at the upper end of that range. Within 1.5 eV of the Fermi level it is lowest (0.26) at −0.70 eV."]}, "run_times": {"this_property": ["Our DFT code, r²SCAN single point with density of states (10 atoms, 6×6×6 k-mesh, 11×11×11 k-mesh for the density of states): 14 s on 16 vCPUs (AMD EPYC)."]}}